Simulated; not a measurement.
{"formula": "La3Ti2TaO11", "space_group": "Pmc2_1", "property": "refractive index and optical absorption", "method": {"name": "r²SCAN by independent particles, moved to HSE06's gap, without excitons, local fields, phonons or spin–orbit coupling", "program": "dft", "known_error": "In our tests on 54 crystals with direct gaps over 1.2 eV, it missed the refractive index measured below the gap by 3% on average, while Abbe numbers were about a quarter too high, and absorption near the edge was often only half the measured."}, "notes": ["r²SCAN misplaces the f levels of La, so the transitions from or to them are unreliable.", "The onsets share the error of HSE06's gap. In our tests on 35 oxides of early transition metals to which it gave over 4 eV, HSE06's gap was always wider than the measured one, mostly an edge of absorption, by 1.0 eV on average.", "The remaining notes are on the crystal's structure and ground state.", "In a wide-gap oxide of Ti, V, Nb, Ta, Mo or W, the gap in r²SCAN is typically 0 to 15% below the measured edge of absorption, by our tests."], "values": {"refractive_index_at_long_wavelengths": 2.14, "electronic_permittivity": 4.59, "refractive_index_at_589_nm": 2.2, "refractive_index_at_589_nm_by_polarisation": {"along a": 2.21, "along b": 2.18, "along c": 2.2}, "birefringence_at_long_wavelengths": 0.021, "birefringence_at_589_nm": 0.026, "abbe_number": 30, "onset_of_direct_absorption_at_1_per_μm_eV": 4.61, "onset_above_band_gap_eV": 0.2, "onset_of_direct_absorption_at_10_per_μm_eV": 5.15, "direct_absorption_at_589_nm_per_μm": 0, "efficiency_of_an_ideal_solar_cell_0.5_μm_thick_by_direct_absorption_percent": 0.0}, "structure": {"cell": {"a": 3.928, "b": 20.165, "c": 5.601}, "sites": [["La", "2a", 0, 0.0663, 0], ["La", "2a", 0, 0.2564, 0.4187], ["La", "2b", 0.5, 0.3749, 0.9068], ["Ti", "2b", 0.5, 0.077, 0.4987], ["Ti", "2b", 0.5, 0.2061, -0.0382], ["Ta", "2a", 0, 0.4375, 0.4509], ["O", "2a", 0, 0.0631, 0.5296], ["O", "2a", 0, 0.1943, 0.0025], ["O", "2a", 0, 0.3545, 0.6584], ["O", "2a", 0, 0.3806, 0.1817], ["O", "2a", 0, 0.4775, 0.7956], ["O", "2b", 0.5, 0.0143, 0.2392], ["O", "2b", 0.5, 0.1167, 0.8191], ["O", "2b", 0.5, 0.1485, 0.312], ["O", "2b", 0.5, 0.2562, 0.6978], ["O", "2b", 0.5, 0.2783, 0.1752], ["O", "2b", 0.5, 0.4364, 0.4844]], "relaxed_in": "r²SCAN", "starting_structure": "a calculated one from the Materials Project"}, "ground_state": {"method": "r²SCAN", "program": "dft", "energy_above_hull_meV_per_atom": 7, "magnetic_order": "none"}, "notes_on_the_results": {"notes": ["Every transition is moved up by 1.14 eV, which makes the least direct gap 4.53 eV, as in HSE06. The band gap in HSE06 is 4.41 eV, and without phonons nothing is absorbed between the two.", "The transition across r²SCAN's least direct gap, at Γ, is forbidden or nearly so: its Kane energy 2|p|²/m is under 0.01 eV. The first transition at that point whose mean Kane energy is 1 eV or more lies 1.00 eV higher.", "Some polarisation reaches 1 per μm at 4.60 eV, and at 4.72 eV all of them do, a spread of 0.13 eV. By axis, it is first reached at 4.60 eV along a, 4.72 eV along b and 4.61 eV along c.", "Up to 12 eV, the mean ε₂, smoothed by 0.1 eV, has peaks of 5.3 at 6.1 eV, 5.8 at 7.3 eV and 5.1 at 10.7 eV."]}, "run_times": {"this_property": ["HSE06 single point with band energies (34 atoms, 18 k-points, bands at 7 k-points): 65 s on 16 vCPUs (AMD EPYC).", "r²SCAN single point with independent-particle optics (34 atoms, 40 k-points, 20-point k-mesh for the optics, 335 bands, k·p interpolation between the k-points): 4.2 min on 4 vCPUs (AMD EPYC).", "r²SCAN single point with independent-particle optics (34 atoms, 40 k-points, 1 k-point for the optics, 154 empty bands): 2.3 min on 4 vCPUs (AMD EPYC).", "Together these used 43 vCPU-minutes."]}}